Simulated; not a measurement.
{"formula": "BaCu4S3", "space_group": "Pnma", "property": "elastic stiffness", "method": {"name": "r²SCAN, from the stresses under small strains with the atoms relaxed, at 0 K", "program": "dft", "known_error": "In our tests of r²SCAN on semiconductors and insulators without moments, the bulk modulus was typically 6% from the measured one (167 crystals), and the shear modulus 4%, mostly too high (57)."}, "notes": ["The remaining notes are on the crystal's structure and ground state.", "r²SCAN puts Cu's and Ag's filled d levels too high, so such a compound's gap is typically 0.6 to 1.1 eV too narrow, and can close."], "caution": "Some of these results are doubtful; see the notes after them.", "structure": {"cell": {"a": 10.302, "b": 4.007, "c": 14.156}, "sites": [["Ba", "4c", 0.2446, 0.25, 0.0004], ["Cu", "4c", 0.0344, 0.25, 0.3587], ["Cu", "4c", 0.185, 0.25, 0.748], ["Cu", "4c", 0.4355, 0.25, 0.7528], ["Cu", "4c", 0.4684, 0.25, 0.3496], ["S", "4c", 0.0599, 0.25, 0.6105], ["S", "4c", 0.248, 0.25, 0.3144], ["S", "4c", 0.4492, 0.25, 0.5983]], "relaxed_in": "r²SCAN", "starting_structure": "a measured one from the Crystallography Open Database"}, "values": {"bulk_modulus_GPa": null, "shear_modulus_GPa": null, "young_modulus_GPa": null, "poisson_ratio": null, "elastically_stable": null, "elastic_constants_GPa": null, "density_g_per_cm3": 5.54}, "ground_state": {"method": "r²SCAN", "program": "dft", "energy_above_hull_meV_per_atom": 10, "magnetic_order": "none"}, "notes_on_the_results": {"notes": ["A strain of about 1% moves atoms by up to 0.74 Å, too far for the stresses to be taken as linear in it, so there are no reliable elastic constants. The crystal is very soft along that motion, or unstable. Atoms of the site Cu2, counting that element's sites in the structure's order, move furthest, one of them roughly along b, under the strain ε₁ = −1%, ε₄ = −1.5% (x along a and y in the plane of a and b).", "A linear fit to the stresses all the same gives, in GPa, C₁₁ = 63.9, C₁₂ = 51.5, C₁₃ = 62.4, C₂₂ = 127, C₂₃ = 33.7, C₃₃ = 70.1, C₄₄ = 11.4, C₅₅ = 19.8, C₆₆ = −41.3 (atoms relaxed under strains of about 1%, x along a and y in the plane of a and b). By those the crystal would be mechanically unstable, but such a fit can't show that it is. These numbers may be far off, and don't count as results.", "The remaining notes are on the crystal's structure and ground state.", "The crystal's relaxation moved far from the starting structure.", "Its cell's c ends 7% longer than in the measured structure from which it began, which is beyond the usual error."]}, "run_times": {"this_property": ["r²SCAN relaxation in a fixed cell for the elastic constants, 2 runs (32 atoms, 80 k-points): 5 s (6 steps) and 11 s (14 steps) on one H100 GPU.", "r²SCAN relaxation in a fixed cell for the elastic constants, 4 runs (32 atoms, 80 k-points): from 59 s (6 steps) to 3.0 min (10 steps) on 16 vCPUs (AMD EPYC), summing to 8.7 min.", "Together these used 2.3 vCPU-hours and 16 s of an H100."]}}